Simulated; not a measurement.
{"formula": "Sc2Ti2O7", "space_group": "C2/m", "property": "lattice thermal conductivity", "of": {"temperature_K": 300}, "method": {"name": "the phonons' Boltzmann equation with three-phonon, four-phonon and isotope scattering, and wave-like tunnelling between branches, on forces from r²SCAN", "program": "The DFT code, phono3py 4.13 and FourPhonon 1.3, with our own scripts for the force constants", "known_error": "In our test of r²SCAN near 300 K on 44 crystals that are bonded in three dimensions, it lay typically 13% above single crystals' measured values and 50% above polycrystals', and one in ten was off by a factor of 2."}, "notes": ["The crystal is taken as perfectly ordered, and any mixing of its elements on one kind of site, as in a solid solution, would usually lower the conductivity, and greatly if their masses differ widely.", "The conductivity is a mean over directions, for the perfect lattice as it is at 0 K, whether or not that survives to this temperature.", "The force constants were fitted to the forces in 128 randomly displaced supercells, with Born charges found by perturbation theory with r²SCAN.", "The strongest bonds set the cubic forces' share, which says little of a loosely held atom.", "The carriers' medians are weighted by the heat that each mode carries, and that of the free path needn't be the product of the other two. These medians follow whichever modes still carry the heat, so more scattering can raise them.", "Branches are counted from the lowest at each wavevector.", "The phonons' mesh has 810 wavevectors, and a listed mode's share of the heat is that of all its equivalent wavevectors together. The modes nearest Γ also stand for the longer waves that the mesh misses, so their shares, and those of the lowest frequencies, depend on the mesh.", "Tunnelling between branches is in the conductivity, and is left out of the shares of the heat and of the medians.", "The grains' walls are taken to scatter every phonon. The values by axis within one grain have the bulk crystal's tunnelling.", "An element's sites are numbered in the order in which the structure lists them.", "Wavevectors q are in the reciprocal axes of the conventional cell.", "The remaining notes are on the crystal's structure and ground state.", "In a wide-gap oxide of Ti, V, Nb, Ta, Mo or W, the gap in r²SCAN is typically 0 to 15% below the measured edge of absorption, by our tests."], "values": {"conductivity_W_per_m_K": 6.9, "conductivity_by_axis_W_per_m_K": {"a": 7.7, "b": 6.4, "c": 6.5}, "isotopically_pure_conductivity_W_per_m_K": 6.9, "conductivity_in_100_nm_grains_W_per_m_K": 4.7, "conductivity_by_axis_within_one_100_nm_grain_W_per_m_K": {"a": 5.4, "b": 4.3, "c": 4.3}, "frequency_below_which_heat_is_carried_in_100_nm_grains_cm-1": {"50%": 94, "90%": 347}, "percent_of_heat_by_the_lowest_three_branches_in_100_nm_grains": 64, "lattice_thermal_diffusivity_mm2_per_s": 2.9, "isochoric_heat_capacity_MJ_per_m3_K": 2.35, "heat_carriers": {"median_free_path_nm": 44, "median_speed_km_per_s": 3.7, "median_lifetime_ps": 10, "percent_of_heat_capacity_that_carries_half_the_heat": 0.71}, "frequency_below_which_heat_is_carried_cm-1": {"50%": 72, "90%": 259}, "percent_of_heat_by_frequency_cm-1": {"0 to 50": 28, "50 to 100": 40, "100 to 150": 12, "150 to 200": 6, "200 to 250": 3, "250 to 300": 2, "300 to 350": 2, "350 to 400": 2, "over 400": 5}, "percent_of_heat_by_branch": {"1": 33, "2": 25, "3": 18, "4": 4, "5": 1, "6": 2, "7 to 33": 16}, "modes_that_carry_the_most_heat": [{"branch": 1, "at": "q = (0, 1/5, 1/9)", "equivalent_wavevectors": 4, "frequency_cm-1": 34, "speed_km_per_s": 3.6, "lifetime_ps": 64, "percent_of_heat": 3.0}, {"branch": 1, "at": "q = (1/9, 0, 0)", "equivalent_wavevectors": 2, "frequency_cm-1": 24, "speed_km_per_s": 4.1, "lifetime_ps": 91, "percent_of_heat": 2.5}, {"branch": 3, "at": "q = (1/9, 1/5, 0)", "equivalent_wavevectors": 4, "frequency_cm-1": 76, "speed_km_per_s": 7.7, "lifetime_ps": 11, "percent_of_heat": 2.4}, {"branch": 3, "at": "q = (0, 0, 1/9)", "equivalent_wavevectors": 2, "frequency_cm-1": 57, "speed_km_per_s": 7.6, "lifetime_ps": 18, "percent_of_heat": 2.2}, {"branch": 3, "at": "q = (1/9, 0, 0)", "equivalent_wavevectors": 2, "frequency_cm-1": 54, "speed_km_per_s": 9.0, "lifetime_ps": 16, "percent_of_heat": 2.1}, {"branch": 2, "at": "q = (0, 1/5, 0)", "equivalent_wavevectors": 2, "frequency_cm-1": 31, "speed_km_per_s": 4.1, "lifetime_ps": 50, "percent_of_heat": 2.0}, {"branch": 1, "at": "q = (1/9, 1/5, 0)", "equivalent_wavevectors": 4, "frequency_cm-1": 31, "speed_km_per_s": 3.7, "lifetime_ps": 38, "percent_of_heat": 1.9}, {"branch": 3, "at": "q = (0, 1/5, 1/9)", "equivalent_wavevectors": 4, "frequency_cm-1": 76, "speed_km_per_s": 6.7, "lifetime_ps": 11, "percent_of_heat": 1.8}], "heat_capacity_weighted_anharmonic_linewidth_percent_of_frequency": 2.9, "cubic_forces_at_classical_thermal_displacements_percent_of_harmonic": 15, "four_phonon_percent_of_heat_carrying_phonons_scattering": 13, "tunnelling_percent_of_conductivity": 8}, "structure": {"cell": {"a": 6.364, "b": 8.892, "c": 5.171, "beta": 100.38}, "sites": [["Sc", "4g", 0, 0.3126, 0], ["Ti", "4i", 0.2542, 0, 0.395], ["O", "2c", 0, 0, 0.5], ["O", "4i", 0.4318, 0, 0.7315], ["O", "8j", 0.2288, 0.1724, 0.1996]], "relaxed_in": "r²SCAN", "starting_structure": "a calculated one from the Materials Project"}, "ground_state": {"method": "r²SCAN", "program": "dft", "energy_above_hull_meV_per_atom": 10, "magnetic_order": "none"}, "notes_on_the_results": {"notes": ["The conductivity would be 17% higher without four-phonon scattering, and unchanged in the relaxation-time approximation.", "Our own correction for the longest sound waves, which phono3py's mesh samples poorly, gives 14% of the conductivity.", "Tunnelling isn't calculated again for the mean values without four-phonon scattering, with one isotope of each element and in grains, but is held at 0.56 W/(m K).", "By the fitted force constants, the lowest optical mode at Γ is 103 cm⁻¹, with 75% of its kinetic energy on O (75% on O3) and 23% on Ti; and the lowest mode of the waves that double the cell, at q = (0, 0, 1/2), is 75 cm⁻¹, with 82% of its kinetic energy on O (64% on O3 and 18% on O1) and 17% on Ti.", "A separate calculation of its harmonic spectrum, by frozen waves, found no imaginary mode at its own wavevectors."]}, "run_times": {"this_property": ["Drawing of randomly displaced supercells: 2 s on 4 vCPUs (AMD EPYC).", "r²SCAN single point, 13 runs: from 7 s to 15 s (both of those: 55 atoms, 2×2×2 k-mesh) on 16 vCPUs, summing to 2.0 min.", "r²SCAN single point, 119 runs: from 5 s (33 atoms, 6 k-points) to 2.1 min (55 atoms, 9 k-points) on 4 vCPUs, summing to 47 min.", "r²SCAN DFPT permittivity and Born charges with their ground state (11 atoms, 75 k-points, further k-points of its own for the field's response): 5 s on 16 vCPUs (AMD EPYC).", "phono3py and FourPhonon, phonon Boltzmann transport with three-phonon scattering and randomly sampled four-phonon processes, after a fit of force constants to given forces (11 atoms, 810 three-phonon q-points): 6.0 min on 16 vCPUs (Intel Xeon).", "Together these used 5.3 vCPU-hours."]}}